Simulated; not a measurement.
{"material": "amorphous Ni₆₀Hf₃₁Ta₉", "nominal_atomic_percent": {"Hf": 31.0, "Ni": 60.0, "Ta": 9.0}, "how_its_cells_were_made": "The learned potential PET-MAD-S 1.6 cooled 6 melts of about 99 atoms (starting temperature 2200 to 2400 K) at 17 to 19 K/ps, with its pressure corrected to DFT's, to 45% of their starting temperature, and then to 300 K in a few ps. VASP, in r²SCAN at one k-point, without spin, then relaxed each glass's atoms and volume at 0 K. So fast a quench leaves more disorder than a real glass has, and the composition may really crystallise or unmix.", "cell": "Number 4 of 6. One cell's values scatter about the glass's.", "atoms_in_the_cell": {"Hf": 31, "Ni": 61, "Ta": 10}, "structure": {"method": "A learned potential's quench, relaxed in r²SCAN by VASP.", "cubic_cell_side_angstrom": 11.387, "positions_angstrom": {"Hf": [[2.57, 2.87, 3.64], [8.84, 9.96, 10.66], [0.26, 11.09, 2.83], [2.85, 0.98, 10.78], [7.11, 0.68, 1.8], [0.26, 9.32, 6.2], [3.24, 8.07, 8.51], [2.34, 6.25, 3.63], [5.31, 5.8, 9.77], [9.16, 6.46, 4.52], [7.54, 9.18, 3.66], [5.54, 2.66, 10.94], [7.05, 4.06, 3.43], [11.14, 0.71, 11.02], [2.75, 11.01, 7.15], [3.55, 5.22, 0.73], [5.1, 3.25, 7.45], [10.12, 3.97, 2.3], [2.7, 9.43, 4.01], [8.23, 7.39, 8.45], [5.31, 9.33, 5.83], [4.72, 0.61, 4.06], [0.28, 1.52, 6.06], [1.1, 7.08, 0.22], [2.36, 9.85, 0.93], [8.25, 4.82, 10.59], [10.52, 4.36, 6.3], [5.85, 7.29, 1.38], [1.12, 3.7, 10.84], [9.56, 7.92, 1.58], [5.03, 5.82, 5.52]], "Ni": [[2.29, 5.83, 9.6], [2.04, 0.4, 4.66], [8.82, 8.88, 6.06], [10.3, 7.01, 6.91], [3.74, 7.68, 10.96], [5.11, 10.42, 8.23], [11.22, 9.59, 0.53], [0.85, 2.04, 1.45], [3.09, 1.98, 6.3], [5.64, 7.74, 7.79], [5.2, 2.66, 2.37], [6.21, 11.27, 10.64], [8.28, 5.72, 1.78], [9.21, 10.46, 2.01], [7.07, 7.31, 5.87], [5.44, 0.71, 6.49], [5.1, 9.85, 2.79], [3.21, 7.89, 5.94], [4.63, 5.08, 3.08], [10.26, 7.81, 10.32], [1.63, 1.62, 8.7], [2.67, 0.58, 2.29], [3.48, 10.1, 9.91], [10.17, 9.19, 4.0], [7.29, 10.97, 5.42], [4.69, 0.55, 1.14], [4.14, 1.24, 8.66], [6.5, 1.13, 8.63], [3.32, 7.78, 1.92], [11.19, 6.22, 2.62], [1.34, 4.53, 1.88], [11.29, 2.17, 3.68], [9.43, 0.27, 8.75], [3.8, 5.57, 7.7], [4.94, 3.18, 4.85], [7.85, 3.07, 1.11], [6.99, 1.84, 4.71], [6.12, 4.77, 0.92], [6.54, 5.53, 7.63], [7.12, 9.48, 1.07], [7.82, 7.35, 11.03], [10.03, 9.29, 8.25], [0.14, 11.33, 7.99], [0.19, 7.24, 4.72], [3.46, 3.56, 9.69], [9.67, 11.05, 6.36], [0.58, 4.55, 4.36], [7.39, 4.05, 6.01], [6.84, 6.55, 3.58], [0.79, 8.45, 2.63], [2.87, 4.41, 5.63], [8.82, 4.95, 7.92], [7.32, 3.39, 8.7], [4.8, 9.69, 0.52], [10.1, 3.12, 11.25], [10.4, 5.65, 0.26], [3.16, 2.77, 1.04], [9.7, 1.47, 1.65], [0.62, 7.71, 8.57], [9.21, 3.1, 4.6], [4.74, 7.69, 3.88]], "Ta": [[0.89, 9.78, 9.66], [1.47, 6.36, 6.65], [11.02, 5.54, 9.04], [1.71, 3.83, 7.79], [7.56, 10.31, 7.81], [8.33, 1.87, 6.88], [8.23, 1.63, 10.35], [9.2, 0.63, 4.14], [5.99, 8.79, 10.03], [10.47, 2.74, 8.71]]}}, "density": {"method": "The volume that VASP's r²SCAN gave after the learned potential's quench.", "known_error": "Against 31 measured amorphous metals it was 3% high on average, and its root-mean-square error in a change was 9%.", "g_per_cm3": 12.3}, "resistivity": {"method": "Calculated by the Kubo–Greenwood formula, in r²SCAN without spin, by our plane-wave PAW DFT code, at 500 eV on a shifted 3×3×3 mesh. The formula's delta function is broadened to a half-width of 0.1 eV at 1/e of its height. The conductivity is averaged over the axes. The structure is VASP's relaxed one, with no thermal motion, so the temperature enters only by the Fermi function. Spin–orbit coupling, localisation beyond the cell, and a real sample's impurities, voids and surfaces are left out.", "known_error": "It narrowly missed our bar on 93 measured amorphous metals with under 40% of Mn, Fe and Co. It was about 10% low on average, and the root-mean-square error of the logarithm was 26% (32% among films), against 53% for one constant. By a split made afterwards, the 71 that are based on transition metals give 21% against 28%, with 83% of clearly different pairs in the right order, where our bar is 85%. All ten that measure over 300 µΩ cm came out at 0.4 to 0.7 of that. Only one of the 93 held nitrogen, and none was a boride or phosphide of an early transition metal.", "at_300_k_microohm_cm": 173.0, "at_other_broadenings_microohm_cm": {"0.05 eV": 176.0, "0.2 eV": 167.0, "0.4 eV": 166.0}, "notes_on_the_results": {"cautions": ["Among the checked alloys that were calculated at 100 to 200 µΩ cm, one constant did as well as this method (22%), so a small difference from another such alloy may not be real."]}}, "density_of_states": {"method": "Our sums over the same levels, in r²SCAN without spin, by our plane-wave PAW DFT code, each broadened by exp(−x²/s²) with s = 0.15 eV, and counting both spins.", "known_error": "It wasn't checked against measurements. A measured Sommerfeld coefficient is larger than the bare one, by the electrons' coupling to vibrations and spins.", "at_the_fermi_level_per_ev_and_atom": 0.71}, "run_times": ["r²SCAN ground state and Kubo–Greenwood sums in our DFT code (102 atoms): 419 s on 16 vCPUs (AMD EPYC)."]}